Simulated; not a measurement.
{"formula": "Pb2NiPdO6", "space_group": "R3", "property": "Bader charges", "method": {"name": "r²SCAN+U (U = 2.4 eV on Ni), with Bader's analysis of the density", "program": "our DFT code", "known_error": "In our tests on over 100 crystals, our DFT code's and VASP's mean charges of an element differed by 0.01 e in the median, and by about 0.3 e at most, in perchlorates, where our DFT code's match a calculation with all the electrons."}, "notes": ["Sites are numbered by element in the order of the structure's list, and are given only where an element's atoms differ by 0.05 e or more.", "A Bader charge is not an oxidation state: in a salt it's usually smaller, and in an alloy it also counts how the atoms share the space.", "Our own script averages the atoms' charges, and gives any maximum of the density on a bond between two like atoms of a non-metal or metalloid to those atoms.", "The values leave out spin–orbit coupling.", "The remaining notes are on the crystal's structure and ground state.", "In our tests on oxides of divalent Mn or Ni, the gap in r²SCAN with a U was mostly too narrow, by up to 1.8 eV.", "r²SCAN+U can choose the wrong magnetic order, or give one to a crystal that really has none."], "structure": {"cell": {"a": 5.52, "c": 14.135}, "sites": [["Pb", "3a", 0, 0, 0], ["Pb", "3a", 0, 0, 0.4764], ["Ni", "3a", 0, 0, 0.2159], ["Pd", "3a", 0, 0, 0.7059], ["O", "9b", 0.0551, 0.7085, 0.2864], ["O", "9b", 0.0994, 0.3453, 0.7798]], "relaxed_in": "r²SCAN+U (U = 2.4 eV on Ni)", "starting_structure": "a calculated one from the Alexandria database"}, "values": {"mean_charges_e": {"Pb": 1.74, "Ni": 1.37, "Pd": 1.45, "O": -1.05}, "charges_of_unlike_sites_e": {"Pb1": 2.01, "Pb2": 1.47}, "mean_basin_volumes_Å3": {"Pb": 16.8, "Ni": 9.0, "Pd": 11.1, "O": 11.8}}, "ground_state": {"method": "r²SCAN+U", "program": "our DFT code", "energy_above_hull_meV_per_atom": 84, "magnetic_order": "antiferromagnetic"}, "run_times": {"this_property": ["Our DFT code, r²SCAN+U single point with Bader charges (20 atoms, 200 k-points, spin-polarised): 84 s on 16 vCPUs (AMD EPYC)."]}}